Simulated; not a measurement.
{"formula": "SrNpO3", "space_group": "Imma", "property": "magnetic ground state among collinear orders", "method": {"name": "r²SCAN", "program": "dft", "known_error": "On compounds of Ce, Yb and the actinides in our tests, it told rightly whether a magnet has a net moment or is an antiferromagnet in 29 of 41, and gave moments to 30 of 43 that have no magnetic order."}, "notes": ["The moments are spins alone, and a site's is that within a sphere whose radius is about 0.4 of its atom's shortest bond.", "The values with spin–orbit coupling rest on a further run, with no atom moved and the spins started along c. All the others leave it out. A small change in an actinide's spin doesn't show that the coupling matters little.", "A partly filled 5f shell has several states in r²SCAN, and a calculation can end in one that is up to 0.1 eV per atom above the lowest, with another gap and another ranking of the magnetic orders.", "The moments on neptunium are the spins alone, without the orbital moment, which opposes the spin and is usually as large or larger. The real moments on neptunium, and their order, may be quite different, or they may vanish.", "The fillings of the 5f orbitals in these states weren't compared, so some of the difference between them may not be a coupling of the spins.", "r²SCAN puts the filled 5f levels of neptunium too high and the empty ones too low, so the real gap may be much wider than r²SCAN's, as it was by 1.5 to 2 eV in our tests of three dioxides.", "With spin–orbit coupling a gap in r²SCAN is usually too narrow, so it needn't be nearer the real one than the gap without."], "caution": "Some of these results are doubtful; see the notes after them.", "values": {"magnetic_order": "antiferromagnetic", "kind_of_order_is_decided_in_this_method": true, "net_moment_μB_per_formula_unit": 0.0, "site_moments_μB": {"Np": [2.58, -2.58]}, "with_spin_orbit": {"sizes_of_spin_moments_μB": {"Np": 2.44}}, "without_it_on_the_same_k_points": {"sizes_of_spin_moments_μB": {"Np": 2.58}}, "list_of_orders": [{"order": "the ground state's order (spins opposed in all of the Np–Np pairs at 4.30 Å and half at 4.32 Å)", "energy_meV_per_magnetic_atom": -135}, {"order": "spins opposed in none of the Np–Np pairs at 4.30 Å and half at 4.32 Å", "energy_meV_per_magnetic_atom": -135}, {"order": "spins opposed in half of the Np–Np pairs at 4.30 Å and half at 4.32 Å", "energy_meV_per_magnetic_atom": -135}, {"order": "spins opposed in all of the Np–Np pairs at 4.30 Å and none at 4.32 Å", "energy_meV_per_magnetic_atom": -64}, {"order": "parallel spins", "energy_meV_per_magnetic_atom": 0}, {"order": "spins opposed in all of the Np–Np pairs at 4.30 Å and all at 4.32 Å", "energy_meV_per_magnetic_atom": 11.3}]}, "structure": {"cell": {"a": 6.114, "b": 8.595, "c": 6.102}, "sites": [["Sr", "4e", 0, 0.25, 0.4773], ["Np", "4a", 0, 0, 0], ["O", "4e", 0, 0.25, 0.8858], ["O", "8g", 0.25, 0.0659, 0.25]], "relaxed_in": "r²SCAN", "starting_structure": "a calculated one, made by putting other elements into a structure from the Materials Project or the Crystallography Open Database and relaxing it with the learned potential PET-OMat"}, "ground_state": {"method": "r²SCAN", "program": "dft", "energy_above_hull_meV_per_atom": 20}, "notes_on_the_results": {"notes": ["By their coarse meshes of k-points, the list's energies can be several meV off.", "The crystal lies 20 meV per atom above another structure of this formula, one from OQMD in space group Pnma.", "Spins are opposed in all of the Np–Np pairs at 4.30 Å and in half at 4.32 Å. The pairs that O bridges at over 140° are Np–O–Np at 4.30 Å (144°), all opposed; and Np–O–Np at 4.32 Å (151°), half opposed.", "This is the lowest state found from nine collinear starts. The list's distances and energies, per Np, are from rougher runs with fewer k-points, on the structure relaxed from parallel spins. With the full k-points, and relaxed only where that promised a gain, this state lies 135 meV per Np below parallel spins. Relaxing this order promised next to no gain, so its structure is the one to which the parallel start relaxed. In rougher runs, whose k-points may differ, another magnetic order lies only 0.2 meV per Np above the one that is given, and has a gap in r²SCAN that is about 0.3 eV narrower. The list leaves out further states, from +5.3 up."]}}